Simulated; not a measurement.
{"formula": "BaSrAs2", "space_group": "Cm", "property": "optical response and colour of a metal", "method": {"name": "r²SCAN+rVV10", "program": "dft", "known_error": "In our tests on 21 metals, its reflectance near 633 nm missed the measured one by 4 percentage points in the median, but by 19 to 28 in copper, TiN and AuAl₂, and in an earlier test by 38 in VN."}, "notes": ["The spectrum is that of independent particles, without local fields or spin–orbit coupling. The free electrons' damping isn't calculated, but taken as 0.1 eV. The transitions between bands are smeared by 0.1 eV, and their lifetimes, which would smooth peaks and dips, are left out.", "A reflectance is a flat surface's at normal incidence, and the colour is that of its mirror reflection in daylight. They and ε are means over polarisations. The film is free-standing and has that mean ε, and the sunlight is AM1.5G. The sphere is far smaller than the wavelength, and a value for a range is a mean over photon energy."], "caution": "Some of these results are doubtful; see the notes after them.", "structure": {"cell": {"a": 11.451, "b": 4.476, "c": 4.885, "beta": 99.33}, "sites": [["Ba", "2a", 0, 0, 0], ["Sr", "2a", 0.2546, 0, 0.4731], ["As", "2a", 0.5414, 0, 0.5409], ["As", "2a", 0.7211, 0, 0.9087]], "relaxed_in": "r²SCAN+rVV10", "starting_structure": "a calculated one from the Alexandria database"}, "values": {"unscreened_plasma_energy_of_free_electrons_eV": null, "polarisation_of_plasmon_and_onset": "none, as they are those of the mean ε", "lowest_plasmon_eV": null, "interband_onset_eV": 0.66, "reflectance_percent": {"450 nm": 33, "550 nm": 31, "633 nm": 30, "650 nm": 30}, "permittivity_at_633_nm": {"ε1": 9.9, "ε2": 5.5}, "interband_ε2": {"0.5 eV": 0.74, "0.75 eV": 1.2, "1 eV": 1.7, "1.25 eV": 4.6, "1.5 eV": 5.5, "2 eV": 5.5, "3 eV": 7.1, "5 eV": 8.2}, "colour_CIELAB": {"L*": 63, "a*": -1, "b*": -3, "C*": 3}, "sunlight_absorbed_by_an_opaque_piece_percent": 68, "daylight_through_a_10_nm_film_percent": 50, "width_of_hyperbolic_range_eV": 0.0, "absorption_of_a_small_sphere_in_water_um2_per_um3": {"400 to 700 nm": 8.2, "700 to 1350 nm": 2.7}, "mean_interband_ε2_from_800_to_2500_nm": 2.8}, "ground_state": {"method": "r²SCAN+rVV10", "program": "dft", "energy_above_hull_meV_per_atom": 88, "magnetic_order": "none"}, "notes_on_the_results": {"notes": ["In this method it is a semimetal, whose few free carriers depend on how the Fermi level is smeared. Their plasma energy comes out about 0.3 eV (0.4 along b, 0.3 at 37° from c and 0.2 at 28° from a), which is too rough to count as a value, and the plasmon gets none either.", "Up to 8 eV, the mean ε₂ of the transitions between bands has a local peak of 13 at 4.0 eV. It first reaches 1 at 0.66 eV.", "At 633 nm, by axis, ε is 8.1 + 5.0i at 6° from c, 8.7 + 2.4i along b and 13 + 9.2i nearly perpendicular to the bc plane. Depending on the polarisation, the reflectance runs from 25 to 38%, a contrast of 12 points by the unrounded values.", "The absorption of a small sphere of it in water has no strong, clear peak between 0.5 and 5 eV, but rises to 50 μm² per μm³ by 5 eV. The sphere's plasmon needs ε₁ near −3.5 and a small ε₂.", "From 4.14 eV to 5.73 eV, ε₁ is negative for one polarisation and positive for another, and that is the widest of several such stretches. But to count as hyperbolic it has to be larger in size than ε₂ in both, and no such range is 0.05 eV wide. Within that stretch it comes nearest at 4.68 eV, where ε is −5.5 + 11i at 37° from a and 2.8 + 6.6i at 27° from c.", "The remaining notes are on the crystal's structure and ground state.", "Another structure of this formula, one from OQMD in space group P-62m, lies 85 meV per atom below the crystal.", "The ground state's bands, in r²SCAN+rVV10, touch or overlap only slightly, and that functional can close a real gap."]}, "run_times": {"this_property": ["r²SCAN+rVV10 single point with independent-particle optics (4 atoms, 540 k-points, 69 bands, k·p interpolation between the k-points): 85 s on 4 vCPUs (Intel Xeon)."]}}